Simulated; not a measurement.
{"formula": "Y2Co3Ni", "space_group": "R-3m", "property": "Bader charges", "method": {"name": "r²SCAN, with Bader's analysis of the density", "program": "our DFT code", "known_error": "In our tests on over 100 crystals, our DFT code's and VASP's mean charges of an element differed by 0.01 e in the median, and by about 0.3 e at most, in perchlorates, where our DFT code's match a calculation with all the electrons."}, "notes": ["A Bader charge is not an oxidation state: in a salt it's usually smaller, and in an alloy it also counts how the atoms share the space.", "Our own script averages the atoms' charges, and gives any maximum of the density on a bond between two like atoms of a non-metal or metalloid to those atoms.", "Electrons between the atoms, as in an electride, count as an atom's unless the density has a maximum there.", "The remaining notes are on the crystal's structure and ground state.", "r²SCAN puts the magnetic metals Cr, Fe and Co too low in energy beside many of their compounds, so one that has been made can seem unstable, most of all where that element is among its competing phases.", "r²SCAN can give a metal moments that are too large, or that the real one lacks, and can choose the wrong order."], "values": {"mean_charges_e": {"Y": 1.47, "Co": -0.68, "Ni": -0.9}, "mean_basin_volumes_Å3": {"Y": 14.6, "Co": 15.8, "Ni": 16.5}}, "structure": {"cell": {"a": 4.932, "c": 13.248}, "sites": [["Y", "6c", 0, 0, 0.3806], ["Co", "9d", 0.5, 0, 0.5], ["Ni", "3a", 0, 0, 0]], "relaxed_in": "r²SCAN", "starting_structure": "a calculated one from the Alexandria database"}, "ground_state": {"method": "r²SCAN", "program": "our DFT code", "energy_above_hull_meV_per_atom": 33, "magnetic_order": "ferromagnetic"}, "run_times": {"this_property": ["Our DFT code, r²SCAN single point with Bader charges (6 atoms, 1,024 k-points, spin-polarised): 71 s on 4 vCPUs (AMD EPYC)."]}}